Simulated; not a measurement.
{"formula": "CsAgTc2O8", "space_group": "C2/m", "property": "Bader charges", "method": {"name": "r²SCAN, with Bader's analysis of the density", "program": "our DFT code", "known_error": "In our tests on over 100 crystals, our DFT code's and VASP's mean charges of an element differed by 0.01 e in the median, and by about 0.3 e at most, in perchlorates, where our DFT code's match a calculation with all the electrons."}, "notes": ["A Bader charge is not an oxidation state: in a salt it's usually smaller, and in an alloy it also counts how the atoms share the space.", "Our own script averages the atoms' charges, and gives any maximum of the density on a bond between two like atoms of a non-metal or metalloid to those atoms.", "The remaining notes are on the crystal's structure and ground state.", "r²SCAN puts Cu's and Ag's filled d levels too high, so such a compound's gap is typically 0.8 to 1.5 eV too narrow, and can close."], "caution": "The crystal's structure or ground state is in some doubt; see the notes after the results.", "structure": {"cell": {"a": 10.344, "b": 5.874, "c": 7.824, "beta": 116.43}, "sites": [["Cs", "2a", 0, 0, 0], ["Ag", "2d", 0, 0.5, 0.5], ["Tc", "4i", 0.2211, 0, 0.6697], ["O", "4i", 0.1578, 0, 0.4272], ["O", "4i", 0.406, 0, 0.7739], ["O", "8j", 0.1583, 0.2392, 0.7367]], "relaxed_in": "r²SCAN", "starting_structure": "a calculated one from the Alexandria database"}, "values": {"mean_charges_e": {"Cs": 0.94, "Ag": 0.84, "Tc": 2.57, "O": -0.86}, "mean_basin_volumes_Å3": {"Cs": 35.4, "Ag": 18.5, "Tc": 10.9, "O": 16.9}}, "ground_state": {"method": "r²SCAN", "program": "our DFT code", "energy_above_hull_meV_per_atom": 23, "magnetic_order": "none"}, "notes_on_the_results": {"notes": ["The remaining notes are on the crystal's structure and ground state.", "The crystal's relaxation moved far from the starting structure."]}, "run_times": {"this_property": ["Our DFT code, r²SCAN single point with Bader charges (12 atoms, 200 k-points): 42 s on 4 vCPUs (Intel Xeon)."]}}